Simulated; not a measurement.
{"formula": "Bi2MnSe4", "space_group": "Fd-3m", "property": "electric field gradients and quadrupole couplings", "method": {"name": "r²SCAN+rVV10", "program": "dft", "known_error": "In our tests on 74 crystals, none a known magnet or with a U, 83 quadrupole couplings lay typically 10% from the measured ones, but small ones can be far off, and in four salts with nearly degenerate d orbitals Fe's Mössbauer splittings were mostly 1.6 to 3 times too large."}, "notes": ["The gradients are for atoms at rest. Vzz is the tensor's principal value of largest size. A coupling is the size of eQVzz/h, for the isotope's tabulated quadrupole moment Q (Stone, IAEA, INDC(NDS)-0833, 2021, and for Bi arXiv:2503.19488). The gradients are calculated with harder PAW data than usual, which can change the gradients at elements other than Bi by about a tenth.", "Spin–orbit coupling is left out, which can move the gradients at and beside Bi. In our tests it moved some heavy elements' by next to nothing, and Bi's in Bi₂Se₃ by over half.", "The gradients are those of the magnetic state, whose order, uneven filling of the orbitals or slight distortion can give a site a gradient or an asymmetry that the structure's symmetry forbids. Where it makes a site's atoms differ, the largest is given. An NQR line leaves out the hyperfine field of that order, which would split it.", "The remaining notes are on the crystal's structure and ground state.", "Without spin–orbit coupling, the gap in r²SCAN+rVV10 of a compound of Pb, Bi or Po can be far wider than the real one, as it is in PbTe and Bi₂Te₃.", "With spin–orbit coupling a gap in r²SCAN+rVV10 is usually too narrow, so it needn't be nearer the real one than the gap without.", "r²SCAN+rVV10 can choose the wrong magnetic order, or give one to a crystal that really has none."], "caution": "The crystal's structure or ground state is in some doubt; see the notes after the results.", "structure": {"origin_choice": 2, "cell": {"a": 11.712}, "sites": [["Bi", "16c", 0, 0, 0], ["Mn", "8b", 0.375, 0.375, 0.375], ["Se", "32e", 0.25, 0.25, 0.25]], "relaxed_in": "r²SCAN+rVV10", "starting_structure": "a calculated one from the Alexandria database"}, "values": {"sites": {"Bi": {"Vzz_1e21_V_per_m2": -4.18, "asymmetry": 0.0, "Vzz_axis": "along ⟨111⟩", "isotope": "209Bi", "quadrupole_coupling_size_MHz": 42.6, "highest_NQR_line_MHz": 7.1}, "Mn": {"Vzz_1e21_V_per_m2": 0.0}, "Se": {"Vzz_1e21_V_per_m2": 5.58, "asymmetry": 0.0}}}, "ground_state": {"method": "r²SCAN+rVV10", "program": "dft", "energy_above_hull_meV_per_atom": 51, "magnetic_order": "antiferromagnetic"}, "notes_on_the_results": {"notes": ["Among the atoms of Bi, Vzz lies along 4 different directions.", "By Löwdin's projections, Bi's p orbital along the axis of Vzz holds 0.77 electrons, and the two across it 0.75 each on average. These counts move charge from anions to cations, so they compare only between sites with like neighbours, and to about 0.03 electron. In our tests an imbalance of under 0.2 electron followed the gradient poorly.", "The remaining notes are on the crystal's structure and ground state.", "Another structure of this formula, one from the Materials Project in space group C2/m, lies 50 meV per atom below the crystal."]}, "run_times": {"this_property": ["r²SCAN+rVV10 single point with electric field gradients (14 atoms, 5×5×5 k-mesh, spin-polarised, 800 eV cutoff): 6.5 min on 4 vCPUs (Intel Xeon).", "r²SCAN+rVV10 single point (14 atoms, 5×5×5 k-mesh, spin-polarised): 1.7 min on 4 vCPUs (Intel Xeon).", "Together these used 33 vCPU-minutes."]}}